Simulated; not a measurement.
{"formula": "Fr3PbHg2F9", "space_group": "P-3m1", "property": "band gap", "method": {"name": "HSE06, without phonons or spin–orbit coupling, but for the values that name the coupling", "program": "dft", "known_error": "In our tests on 150 semiconductors to which it gave 1 to 4 eV, HSE06 missed the measured gap by 0.3 eV on average, and was up to about 1 eV too narrow in ionic ones."}, "notes": ["HSE06's band edges were sought on its k-mesh, at points where the ground state's bands lie at or near their edges, and where its own levels pointed to a narrower gap. So a place that symmetry doesn't fix is usually taken from those bands, and is only rough.", "The change that spin–orbit coupling makes to the gap is from HSE06 made self-consistent with it.", "In our tests on five halides of Tl or Pb, HSE06's gap with the coupling was 0.4 to 1.0 eV narrower than the measured one.", "Coordinates of k are in the reciprocal axes of the conventional cell.", "The remaining notes are on the crystal's structure and ground state.", "Nearly all the compounds of Fr from which the hull is built are copies of like elements' compounds, so a missing competing phase is likelier than usual."], "structure": {"cell": {"a": 6.629, "c": 8.129}, "sites": [["Fr", "1a", 0, 0, 0], ["Fr", "2d", "1/3", "2/3", 0.3265], ["Pb", "1b", 0, 0, 0.5], ["Hg", "2d", "1/3", "2/3", 0.839], ["F", "3e", 0.5, 0, 0], ["F", "6i", 0.1708, 0.8292, 0.673]], "relaxed_in": "r²SCAN", "starting_structure": "a guess, made by putting other elements into another crystal's structure, with its cell estimated from like compounds, by learned potentials and a fit to DFT's volumes"}, "values": {"band_gap_eV": 2.71, "gap_type": "indirect", "valence_top_at": "H", "conduction_bottom_at": "A", "least_direct_gap_eV": 3.97, "least_direct_gap_at": "near k = (0.12, 0.11, 0.46)", "band_gap_with_spin_orbit_eV": 2.63, "least_direct_gap_with_spin_orbit_eV": 3.87}, "ground_state": {"method": "r²SCAN", "program": "dft", "energy_above_hull_meV_per_atom": 0, "band_gap_eV": 1.75, "band_gap_with_spin_orbit_eV": 1.68, "magnetic_order": "none"}, "run_times": {"this_property": ["HSE06 single point with band energies, 2 runs (15 atoms): 11 s (18 k-points, bands at 1 k-point) and 20 s (36 k-points, bands at 4 k-points) on 32 vCPUs (Intel Xeon).", "HSE06+SOC single point with band energies (15 atoms, 18 k-points, bands at 1 k-point): 5.4 min on 32 vCPUs (Intel Xeon).", "Together these used 3.2 vCPU-hours."]}}